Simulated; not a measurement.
{"formula": "Ba2La3Si3O12F", "space_group": "P6_3/m", "property": "surface energy and band edges", "of": {"face": "(0 0 0 1)", "termination": "half a plane of Ba, with 3 O at 0.53 Å, La3Si3O6F at 1.83 Å, 3 O at 3.12 Å, 2 Ba at 3.68 Å and 3 O at 4.23 Å beneath it as cut"}, "method": {"name": "r²SCAN on a slab, with HSE06 for the band edges that are marked so", "program": "dft", "known_error": "In our tests on ten faces, ionisation energies were on average 0.4 eV off in HSE06 and 0.8 in r²SCAN, and up to 1.1 and 1.7 too low (MgO), and seven faces' affinities 0.3 and 0.4 eV off on average, and up to 0.9 and 1.2; the surface energy is untested."}, "notes": ["The band edges are the crystal's own, and leave out the face's states in the gap.", "The cut leaves half of one plane on each side, and a face that ends in a whole plane can have very different values.", "The cut breaks 7.0 Ba–O (2.67 Å) and 7.0 La–O (2.52 Å) bonds per nm², for the two new faces together.", "The slab is bare and stoichiometric. A learned potential (PET-OMat) chose its cut and starting positions, from which r²SCAN relaxed it, with its middle held. A reconstruction may have been missed.", "The remaining notes are on the crystal's structure and ground state.", "The gap in r²SCAN is typically 20 to 30% too narrow, by our tests."], "structure": {"cell": {"a": 9.937, "c": 7.395}, "sites": [["Ba", "4f", "1/3", "2/3", 0.0029], ["La", "6h", 0.2566, 0.0071, 0.25], ["Si", "6h", 0.0193, 0.638, 0.25], ["O", "6h", 0.0906, 0.5211, 0.25], ["O", "6h", 0.457, 0.2882, 0.25], ["O", "12i", 0.0866, 0.7555, 0.0752], ["F", "2a", 0, 0, 0.25]], "relaxed_in": "r²SCAN", "starting_structure": "a calculated one from the Open Quantum Materials Database", "slab": {"atoms": 126, "thickness_A": 22.2, "surface_cell": {"a": 9.94, "b": 9.94, "gamma": 120.0}}}, "values": {"surface_energy_J_per_m2": 0.64, "ionisation_energy_eV": 5.7, "electron_affinity_eV": 0.34, "ionisation_energy_hse06_eV": 6.46, "electron_affinity_hse06_eV": -0.22, "filled_surface_states_above_valence_top_eV": 0.18, "tensile_surface_stress_averaged_over_directions_N_per_m": 0.3, "outer_atoms_move_out_from_slab_middle_A": {"Ba": -0.1}}, "ground_state": {"method": "r²SCAN", "program": "dft", "energy_above_hull_meV_per_atom": 0, "magnetic_order": "none"}, "run_times": {"this_property": ["The learned potential PET-OMat, first guess at the structure, which DFT may not use (42 atoms): 12 s on 4 vCPUs (AMD EPYC).", "The learned potential PET-OMat, screening and relaxations of candidate slabs, 4 runs: from 4.0 min (at most 128 atoms, 1 face) to 21 min (at most 200 atoms, 6 faces) on 16 vCPUs, summing to 39 min.", "r²SCAN relaxation in a fixed cell, 7 runs (4 k-points, cell with vacuum): from 37 s (84 atoms, 8 steps) to 2.3 min (210 atoms, 7 steps) on 16 vCPUs (AMD EPYC), summing to 9.8 min.", "r²SCAN single point, 10 runs (cell with vacuum): from 13 s (84 atoms, 4 k-points) to 79 s (210 atoms, 4 k-points) on 16 vCPUs (AMD EPYC), summing to 6.3 min.", "r²SCAN single point, 3 runs (42 atoms): from 18 s (24 k-points) to 37 s (30 k-points) on 4 vCPUs (AMD EPYC), summing to 79 s.", "r²SCAN single point with band energies, 3 runs (cell with vacuum): from 84 s (126 atoms, 9 k-points, bands at 6 k-points) to 6.0 min (210 atoms, 4 k-points, bands at 14 k-points) on 16 vCPUs (AMD EPYC), summing to 9.3 min.", "r²SCAN single point with band energies, 2 runs (42 atoms, bands at 1 k-point): 12 s (12 k-points) and 15 s (3×3×3 k-mesh) on 4 vCPUs (AMD EPYC).", "HSE06 single point (42 atoms, 12 k-points): 21 s on 16 vCPUs (AMD EPYC).", "HSE06 single point, 3 runs (cell with vacuum): from 79 s (84 atoms, 4 k-points) to 94 s (126 atoms, 1 k-point) on 16 vCPUs (AMD EPYC), summing to 4.3 min.", "Together these used 18 vCPU-hours.", "These runs were for 4 cuts of its faces together."]}}